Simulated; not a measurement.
{"formula": "Y3ONSe2", "space_group": "C2/m", "property": "Bader charges", "method": {"name": "r²SCAN, with Bader's analysis of the density", "program": "our DFT code", "known_error": "In our tests on over 100 crystals, our DFT code's and VASP's mean charges of an element differed by 0.01 e in the median, and by about 0.3 e at most, in perchlorates, where our DFT code's match a calculation with all the electrons."}, "notes": ["Sites are numbered by element in the order of the structure's list, and are given only where an element's atoms differ by 0.05 e or more.", "A Bader charge is not an oxidation state: in a salt it's usually smaller, and in an alloy it also counts how the atoms share the space.", "Our own script averages the atoms' charges, and gives any maximum of the density on a bond between two like atoms of a non-metal or metalloid to those atoms.", "The remaining notes are on the crystal's structure and ground state.", "The gap in r²SCAN is typically 20 to 30% too narrow, by our tests."], "structure": {"cell": {"a": 15.497, "b": 3.902, "c": 9.721, "beta": 98.17}, "sites": [["Y", "4i", 0.0478, 0, 0.2573], ["Y", "4i", 0.1939, 0, 0.6751], ["Y", "4i", 0.393, 0, 0.0564], ["O", "4i", 0.4622, 0, 0.8627], ["N", "4i", 0.0948, 0, 0.8103], ["Se", "4i", 0.2145, 0, 0.1495], ["Se", "4i", 0.3695, 0, 0.5301]], "relaxed_in": "r²SCAN", "starting_structure": "a calculated one, made by putting other elements into a structure from the Materials Project or the Crystallography Open Database and relaxing it with the learned potential PET-OMat"}, "values": {"mean_charges_e": {"Y": 2.04, "O": -1.44, "N": -1.86, "Se": -1.4}, "charges_of_unlike_sites_e": {"Y1": 2.08, "Y2": 1.95, "Y3": 2.08}, "mean_basin_volumes_Å3": {"Y": 14.5, "O": 14.6, "N": 19.0, "Se": 34.2}}, "ground_state": {"method": "r²SCAN", "program": "our DFT code", "energy_above_hull_meV_per_atom": 2, "magnetic_order": "none"}, "run_times": {"this_property": ["Our DFT code, r²SCAN single point with Bader charges (14 atoms, 144 k-points): 9 s on 16 vCPUs (AMD EPYC)."]}}